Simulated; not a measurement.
{"formula": "TiP2O7", "space_group": "Pa-3", "property": "electronic permittivity and Born charges", "method": {"name": "HSE06 perturbation theory, with the ions held, on the structure from r²SCAN", "program": "dft", "known_error": "In our tests of HSE06 on 19 crystals without moments, the electronic permittivity was typically 2% from the measured one, and at worst 35% too low."}, "notes": ["The indices and the reflectance, at normal incidence, hold well below the gap and above the vibrations, and the polarisability is by Clausius and Mossotti's relation.", "Tensors have x along a and y in the plane of a and b, and a Born tensor is that of the atom at its site's listed position, with a row for each direction of the field. An element's sites are numbered in the structure's order.", "The structure's stability wasn't tested in HSE06.", "The remaining notes are on the crystal's structure and ground state.", "A real form can lie above another if it is made at high pressure or temperature. DFT can also misrank two forms, as r²SCAN puts rutile above anatase, and hcp Co above bcc.", "In a wide-gap oxide of Ti, V, Nb, Ta, Mo or W, the gap in r²SCAN is typically 0 to 15% below the measured edge of absorption, by our tests."], "values": {"electronic_permittivity": 3.09, "refractive_index": 1.76, "principal_refractive_indices": [1.759, 1.759, 1.759], "birefringence": 0.0, "reflectance_below_the_gap": 0.076, "electronic_polarisability_Å3_per_formula_unit": 13.2, "electronic_permittivity_tensor": [[3.09, 0, 0], [0, 3.09, 0], [0, 0, 3.09]], "born_charges_e": [{"site": "Ti", "mean": 6.34, "tensor": [[6.34, 0.1, -0.3], [-0.3, 6.34, 0.1], [0.1, -0.3, 6.34]]}, {"site": "P", "mean": 4.91, "tensor": [[4.91, -0.05, -0.47], [-0.47, 4.91, -0.05], [-0.05, -0.47, 4.91]]}, {"site": "O1", "mean": -2.18, "tensor": [[-2.18, -1.09, -1.02], [-1.02, -2.18, -1.09], [-1.09, -1.02, -2.18]]}, {"site": "O2", "mean": -2.33, "tensor": [[-1.38, -0.9, 0.2], [-0.95, -4.18, 0.91], [0.23, 0.97, -1.42]]}]}, "structure": {"cell": {"a": 8.142}, "sites": [["Ti", "4a", 0, 0, 0], ["P", "8c", 0.3883, 0.3883, 0.3883], ["O", "4b", 0.5, 0.5, 0.5], ["O", "24d", 0.0583, 0.7129, 0.4147]], "relaxed_in": "r²SCAN", "starting_structure": "a calculated one from the Materials Project"}, "ground_state": {"method": "r²SCAN", "program": "dft", "energy_above_hull_meV_per_atom": 26, "magnetic_order": "none"}, "notes_on_the_results": {"notes": ["The remaining notes are on the crystal's structure and ground state.", "The crystal lies 26 meV per atom above another structure of this formula, one built by analogy with a form of TiAs₂O₇, in space group P2_1/c."]}, "run_times": {"this_property": ["HSE06 single point (40 atoms, 4 k-points): 12 s on 16 vCPUs (AMD EPYC).", "HSE06 DFPT permittivity and Born charges with their ground state (40 atoms, 4 k-points): 3.0 min on 16 vCPUs (AMD EPYC).", "Together these used 51 vCPU-minutes."]}}